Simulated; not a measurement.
{"fragment": "CHCN", "formula": "C2HN", "face": "NiAl(100)", "about": "Part of a network of reactions for the thermal atomic layer deposition of NiAl on itself. The slab was cut from the crystal at rev-vdW-DF2's lattice (a = 2.881 Å), and is 8.6 Å thick, with its lowest 57% of atoms held and Al outermost. In rev-vdW-DF2 its surface energy is 26% above that of the lowest face that was tried, (110), at chemical potentials midway between those of the film's equilibria with its two neighbouring solids. In rev-vdW-DF2's tests of this slab with Cl, CO and an adatom, a finer k-mesh than the energies' moved an energy of adsorption by up to 0.02 eV (1.4%), a wider cell (where the site was the same) by 0.007 eV (0.4%), and more held layers by 0.03 eV (1.9%), where the percentages are of those energies' mean size.", "method": "Plane-wave PAW DFT. rev-vdW-DF2 made the structures and vibrations, from starts that learned potentials proposed, and r²SCAN+rVV10, optB88-vdW and RPBE are single points on those structures. optB88-vdW is close kin to rev-vdW-DF2, so their agreement shows little, and RPBE has no dispersion, so it binds large fragments too weakly. A star marks what is adsorbed. Each fragment is alone in its cell on a clean face, where a film that grows is crowded and rough. Energies are electronic, with no zero-point energy unless they say so. The slab is Al48Ni36, with its lowest 48 atoms held, in a cell of 1.00 nm² by 25 Å, with a dipole correction. Its k-mesh is 2×2 shifted for structures and 3×3 shifted for energies, which are extrapolated from a Gaussian smearing of 0.2 eV. Each energy had a search for lower electronic states. rev-vdW-DF2's also tested for a magnet, and the other methods have spin only where it found one. Free molecules and solids were relaxed in rev-vdW-DF2 too, in cells and meshes of their own, and each method has one cutoff for them and the slab. Atoms count as bonded within 1.22 times the sum of their covalent radii plus 0.1 Å, and hollows of different stacking aren't told apart. Wavenumbers are with the slab held still, so by the reduced mass the stretch of a bond to one of its atoms is too low, by up to about half where that atom is much the lighter.", "search": "The learned potential PET-MAD relaxed 112 starts, which were made by docking it at random sites. It then tried 64 changes to the lowest. Another learned potential relaxed 144 more starts. DFT relaxed 3 of the proposed structures.", "known_errors": ["Against 9 binding energies of H, O and small molecules on Ru, Rh and Ir, derived from measurements, the mean absolute error was 0.33 eV (29% of the mean size) in rev-vdW-DF2, 0.49 (43%) in r²SCAN+rVV10, 0.33 (29%) in optB88-vdW and 0.29 (25%) in RPBE. In rev-vdW-DF2, all of them were too strong. RPBE's error is mostly that of NH₃ and two alkanes, which it binds too weakly or not at all. In rev-vdW-DF2, 7 differences between them of over 0.2 eV (0.61 on average) were 25% off, and 100% had the right sign. So rev-vdW-DF2 missed our pass mark (0.2 eV and 25%, with differences under 50% off and 85% right in sign). Trends between faces are barely tested. No measured case had a halogen, a precursor or a large ligand, or was on Mo or a compound.", "A random 75 early fragments were searched again, about three times as hard and from another seed. In rev-vdW-DF2 that found a state over 0.1 eV lower (3% of a mean formation energy) in 6 of them, by at most 0.8 eV. The larger ones among them had had about 50 to 65 starts on PET-MAD, where later ones have 112."], "formation_energy_eV": {"reaction": "2 CH4(g) + NH3(g) → CHCN* + 5 H2(g)", "rev-vdW-DF2": 1.98, "r²SCAN+rVV10": 2.24, "optB88-vdW": 1.82, "RPBE": 2.81, "range": "0.99 eV, 45% of their mean size (0.42 eV without RPBE)", "signs": "agree"}, "in_rev-vdW-DF2": {"bonded": "C to 2 Al; N to 2 Al", "bonds_to_the_slab_Å": {"C1–Al(s)": [2.17, 2.17], "N4–Al(s)": [2.07, 2.07]}, "own_bonds_Å": {"C1–H2": 1.09, "C1–C3": 1.34, "C3–N4": 1.23}, "bader_charge_e": -1.8, "bader_charges_e": {"C1": -0.79, "H2": 0.09, "C3": 0.57, "N4": -1.67}, "work_function_eV": {"clean": 4.22, "with_it": 3.99}, "largest_move_of_a_slab_atom_Å": 0.2, "wavenumbers_cm-1": "176 203 236 299 349 484 555 680 945 1157 1836 3096", "poses_and_their_eV_above_it_on_the_structures_mesh": [["C to 2 Al; N to 2 Al", 0.0], ["C to 2 Al; N to 1 Al", 0.04]], "structure_Å": "C1 0.00 0.00 1.68; H2 -0.40 -0.60 2.50; C3 0.74 1.10 1.86; N4 1.39 2.08 1.49; Al(s) -1.25 0.56 0.01; Al(s) 1.00 -0.94 0.01; Al(s) 2.71 1.59 -0.02; Al(s) 0.43 3.11 -0.02"}, "run_times": ["a search for a fragment's poses with the learned potential PET-MAD (88 atoms): 464 s on 16 vCPUs (AMD EPYC).", "relaxations with a learned potential, and not DFT (88 atoms): 13 s on one shared H100.", "rev-vdW-DF2 relaxation of a slab, 4 runs (84 to 88 atoms): 53 to 125 s each on 16 vCPUs (AMD EPYC, Intel Xeon).", "rev-vdW-DF2 single point on a slab, with a search for lower electronic states, 4 runs (84 to 88 atoms): 25 to 921 s each on 16 vCPUs (AMD EPYC, Intel Xeon).", "r²SCAN+rVV10 single point on a slab, with a search for lower electronic states, 2 runs (84 to 88 atoms): 104 to 214 s each on 16 vCPUs (AMD EPYC, Intel Xeon).", "optB88-vdW single point on a slab, with a search for lower electronic states, 2 runs (84 to 88 atoms): 37 to 79 s each on 16 vCPUs (AMD EPYC, Intel Xeon).", "RPBE single point on a slab, with a search for lower electronic states, 2 runs (84 to 88 atoms): 29 to 58 s each on 16 vCPUs (AMD EPYC, Intel Xeon).", "rev-vdW-DF2 force constants of an adsorbate by finite differences in the DFT code (88 atoms): 370 s on 16 vCPUs (AMD EPYC)."]}